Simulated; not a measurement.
{"formula": "NpSbBr6", "space_group": "C2", "property": "relaxed structure and formation energy", "method": {"name": "r²SCAN+rVV10", "program": "dft", "known_error": "On compounds of Pa to Cm in our tests, with or without rVV10, it missed over 50 measured formation enthalpies by 0.07 to 0.08 eV per atom and 147 volumes by 2.2% on average."}, "notes": ["The values with spin–orbit coupling rest on a further run, with no atom moved and the spins started along c. All the others leave it out. With Pa to Cm we haven't tested the coupling's effect on the formation energy against measurement, and it can differ much between functionals and between programs.", "The hull is built from a list of measured and predicted phases of these elements, in the same method. Most of those were relaxed by a learned potential and then loosely by DFT, which in a few left the potential's cell as it was.", "In our tests the cohesive energies of Th to Cm missed by up to 1 eV per atom.", "A label such as Br1 counts that element's sites, in the structure's order.", "Through its 6 Br, Np shares edges with 3 Sb. Through its 6 Br, Sb shares edges with 3 Np.", "Our list of phases has no other structure of this formula, so none was compared.", "A partly filled 5f shell has several states in r²SCAN, and a calculation can end in one that is up to 0.1 eV per atom above the lowest, with another gap and another ranking of the magnetic orders.", "The moments on neptunium are the spins alone, without the orbital moment, which opposes the spin and is usually as large or larger. The real moments on neptunium, and their order, may be quite different, or they may vanish.", "Neptunium has no stable isotope, so this crystal is radioactive.", "Its gap is called direct or indirect in the zone of the magnetic cell, which is twice as large as the crystal's primitive cell and folds its bands. r²SCAN puts the filled 5f levels of neptunium too high and the empty ones too low, so the real gap may be much wider than r²SCAN's, as it was by 1.5 to 2 eV in our tests of three dioxides.", "With spin–orbit coupling a gap in r²SCAN+rVV10 is usually too narrow, so it needn't be nearer the real one than the gap without.", "r²SCAN+rVV10 can choose the wrong magnetic order, or give one to a crystal that really has none."], "caution": "Some of these results are doubtful; see the notes after them.", "structure": {"cell": {"a": 7.188, "b": 12.534, "c": 6.726, "beta": 110.87}, "sites": [["Np", "2a", 0, 0, 0], ["Sb", "2a", 0, 0.3319, 0], ["Br", "4c", 0.2375, 0.1712, 0.2584], ["Br", "4c", 0.2422, 0.3336, 0.7514], ["Br", "4c", 0.2517, 0.9923, 0.7456]], "relaxed_in": "r²SCAN+rVV10", "before_relaxation": {"source": "a calculated one from the Open Quantum Materials Database", "space_group": "C2", "cell": {"a": 7.399, "b": 12.589, "c": 7.12, "beta": 110.34}, "sites": [["Np", "2a", 0, 0, 0], ["Sb", "2a", 0, 0.3328, 0], ["Br", "4c", 0.2317, 0.1687, 0.242], ["Br", "4c", 0.2337, 0.3423, 0.7591], ["Br", "4c", 0.2475, 0.9874, 0.7602]]}}, "values": {"formation_energy_eV_per_atom": -1.252, "energy_above_hull_meV_per_atom": 55, "cohesive_energy_eV_per_atom": 3.33, "band_gap_eV": 1.84, "gap_is_direct": false, "least_direct_gap_eV": 1.87, "density_g_per_cm3": 4.92, "volume_Å3_per_atom": 35.39, "magnetic_order": "antiferromagnetic", "kind_of_order_is_decided_in_this_method": false, "net_moment_μB_per_formula_unit": 0.0, "formation_energy_with_spin_orbit_eV_per_atom": -1.216, "band_gap_with_spin_orbit_eV": 1.59, "dimensions_of_bonding": 2, "is_polar": true, "nearest_neighbours_Å": {"Sb–Br": 2.81, "Np–Br": 2.89}, "neighbours": {"Np": "6 Br (2 at 2.89 and 4 at 2.90 Å) [NpBr₆ octahedron, angles 85 to 94°]", "Sb": "6 Br (4 at 2.81 and 2 at 2.82 Å) [SbBr₆ octahedron]", "Br1": "1 Sb at 2.81 Å and 1 Np at 2.90 Å", "Br2": "1 Sb at 2.81 Å and 1 Np at 2.89 Å", "Br3": "1 Sb at 2.82 Å and 1 Np at 2.90 Å"}, "lowest_mixture_of_other_formulas": [{"formula": "NpBr3", "space_group": "P6_3/m", "share_of_atoms": 0.5, "formation_energy_eV_per_atom": -1.952, "structure_is_from": "the Materials Project"}, {"formula": "SbBr3", "space_group": "Pnma", "share_of_atoms": 0.5, "formation_energy_eV_per_atom": -0.663, "structure_is_from": "the Materials Project"}], "energy_above_that_mixture_meV_per_atom": 55}, "notes_on_the_results": {"notes": ["DFT reaches this structure both by itself and after a learned potential has taken the relaxation's first steps. No distortion of lower symmetry was looked for, except any that an order of spins or orbitals brings, so the crystal may be unstable against one.", "The strongest bonds, judged by their lengths, form layers, and the shortest contact between those is Br–Br at 3.88 Å.", "The formation energy is relative to α-Np, rhombohedral Sb and solid Br₂.", "In its magnetic order, a distortion strains the crystal by up to 0.9% and shifts atoms by up to 0.04 Å, which is averaged out in the structure that is given.", "Its orders lie further apart than couplings of spins could put them, mostly by their fillings of the 5f orbitals, so the order is in doubt."]}, "run_times": {"relaxation_and_ground_state": ["The learned potential PET-OMat, first guess at the structure, which DFT may not use (8 atoms): 9 s on 4 vCPUs (Intel Xeon).", "r²SCAN+rVV10 single point, 10 runs (spin-polarised): from 35 s (8 atoms, 24 k-points, light settings) to 12 min (8 atoms, 36 k-points) on 4 vCPUs (Intel Xeon), summing to 20 min.", "r²SCAN+rVV10 single point, 2 runs (16 atoms, 18 k-points, spin-polarised, light settings): 27 to 30 s each on 16 vCPUs (Intel Xeon).", "r²SCAN+rVV10 relaxation, 6 runs (spin-polarised): from 67 s (8 atoms, 3×3×3 k-mesh, 4 steps) to 21 min (16 atoms, 24 k-points, 11 steps) on 16 vCPUs, summing to 43 min.", "r²SCAN+rVV10 relaxation, with its SCF unconverged (16 atoms, 24 k-points, spin-polarised): 3.8 min on 16 vCPUs (Intel Xeon).", "r²SCAN+rVV10 single point with band energies, 3 runs (16 atoms, spin-polarised): from 74 s (12 k-points, bands at 12 k-points) to 5.5 min (80 k-points, bands at 104 k-points) on 16 vCPUs, summing to 11 min.", "r²SCAN+rVV10+SOC single point with band energies, 2 runs (16 atoms, 12 k-points): 11 min (bands at 12 k-points) and 40 min (with a search for the band edges over many further k-points) on 16 vCPUs (Intel Xeon).", "Together these used 31 vCPU-hours."]}}